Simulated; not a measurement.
{"formula": "SrLa2Co3O9", "space_group": "P-1", "property": "Bader charges", "method": {"name": "r²SCAN+U (U = 2.3 eV on Co), with Bader's analysis of the density", "program": "our DFT code", "known_error": "In our tests on over 100 crystals, our DFT code's and VASP's mean charges of an element differed by 0.01 e in the median, and by about 0.3 e at most, in perchlorates, where our DFT code's match a calculation with all the electrons."}, "notes": ["A Bader charge is not an oxidation state: in a salt it's usually smaller, and in an alloy it also counts how the atoms share the space.", "Our own script averages the atoms' charges, and gives any maximum of the density on a bond between two like atoms of a non-metal or metalloid to those atoms.", "Electrons between the atoms, as in an electride, count as an atom's unless the density has a maximum there.", "The remaining notes are on the crystal's structure and ground state.", "The crystal's structure is within 0.1 Å of space group P-3.", "r²SCAN+U can choose the wrong magnetic order, or give one to a crystal that really has none."], "caution": "The crystal's structure or ground state is in some doubt; see the notes after the results.", "structure": {"cell": {"a": 5.424, "b": 5.418, "c": 6.639, "alpha": 90.15, "beta": 90.05, "gamma": 59.94}, "sites": [["Sr", "1a", 0, 0, 0], ["La", "2i", 0.3335, 0.3328, 0.67], ["Co", "1b", 0, 0, 0.5], ["Co", "2i", 0.3331, 0.3336, 0.1662], ["O", "1c", 0, 0.5, 0], ["O", "1d", 0.5, 0, 0], ["O", "1e", 0.5, 0.5, 0], ["O", "2i", 0.1464, 0.6604, 0.3426], ["O", "2i", 0.191, 0.1438, 0.3389], ["O", "2i", 0.3379, 0.8127, 0.6593]], "relaxed_in": "r²SCAN+U (U = 2.3 eV on Co)", "starting_structure": "a calculated one from the Alexandria database"}, "values": {"mean_charges_e": {"Sr": 1.63, "La": 2.17, "Co": 1.6, "O": -1.2}, "mean_basin_volumes_Å3": {"Sr": 15.1, "La": 17.0, "Co": 6.9, "O": 11.0}}, "ground_state": {"method": "r²SCAN+U", "program": "our DFT code", "energy_above_hull_meV_per_atom": 21, "magnetic_order": "ferromagnetic"}, "notes_on_the_results": {"notes": ["The remaining notes are on the crystal's structure and ground state.", "Another structure of this formula, one from the Materials Project in space group P-1, lies 9 meV per atom below the crystal.", "The crystal comes out as a metal with its U, which suits insulators: a U favours moments, and an order of charges or orbitals that would open a gap can be missed."]}, "run_times": {"this_property": ["Our DFT code, r²SCAN+U single point with Bader charges (15 atoms, 540 k-points, spin-polarised): 2.8 min on 16 vCPUs (Intel Xeon)."]}}